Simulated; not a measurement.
{"formula": "RbGa3", "space_group": "I-4m2", "property": "large polarons", "method": {"name": "r²SCAN, by Fröhlich's model and Feynman's solution of it, from the band masses, the Born charges and the vibrations at Γ", "program": "dft", "known_error": "In our tests on six simple semiconductors and halides, the electrons' coupling lay within 20% of the value that follows from measurements in five (listed by Devreese, arXiv:cond-mat/0004497) and was half of it in CuCl (whose measured phonon we took from memory), and holes, edges of d or f bands and compounds of Pb, Bi or Po weren't tested."}, "notes": ["Masses are in electron masses, at the polar phonons' energy from each band edge, and α is the Fröhlich coupling. The model leaves out short-range forces, which can trap a carrier whatever its α.", "Here k is in the reciprocal vectors of the cell that is given."], "caution": "Some of these results are doubtful; see the notes after them.", "values": {"electron_frohlich_coupling": 0.139, "electron_polaron_binding_meV": 1.9, "electron_polaron_mass_m_e": 0.94, "hole_frohlich_coupling": null, "hole_polaron_binding_meV": null, "hole_polaron_mass_m_e": null, "mean_longitudinal_polar_phonon_meV": 13}, "structure": {"cell": {"a": 6.296, "c": 14.94}, "sites": [["Rb", "2a", 0, 0, 0], ["Rb", "4f", 0, 0.5, 0.1278], ["Ga", "2b", 0, 0, 0.5], ["Ga", "8i", 0.2071, 0, 0.2236], ["Ga", "8i", 0.3068, 0, 0.3911]], "relaxed_in": "r²SCAN", "starting_structure": "a calculated one from the Materials Project"}, "ground_state": {"method": "r²SCAN", "program": "dft", "energy_above_hull_meV_per_atom": 0, "magnetic_order": "none"}, "notes_on_the_results": {"notes": ["ε∞ is 25.69 and ε₀ is 28.8, and 1/ε∞ − 1/ε₀, as a mean over directions, is 0.00425. The longitudinal polar modes that screen most lie between 8 and 22 meV.", "Electrons, at the zone-boundary point k = (0.5, 0.5, 0): the conductivity mass is 0.91, and α uses ⟨√m⟩² = 1.0. Summed over the polar modes, α is 0.14, and with a mean phonon of 13 meV the length √(ħ/2mω) is 16.7 Å. The polaron is bound by 1.9 meV, and its mass is 0.94. By direction and band, the masses run from about 0.60 to 2.4 or more, so one mass stands for them only roughly. Another valley at Γ, 0.15 eV further from the gap, is left out.", "Holes, at a point near k = (0.38, 0.38, 0): the conductivity mass is 0.24, and α uses ⟨√m⟩² = 0.30. Summed over the polar modes, α is 0.08, and with a mean phonon of 13 meV the length √(ħ/2mω) is 30.8 Å. The polaron is bound by 1.0 meV, and its mass is 0.24. With the band's anisotropy, the coupling is taken to add to the polaron's mass as α = 0.10 would in a round band. By direction and band, the masses run from about 0.12 to 1.7 or more, so one mass stands for them only roughly. None of these numbers for the holes counts as a value, since in r²SCAN another valley at a point near k = (0.39, 0.07, 1), or a flat stretch of the band, lies within 0.05 eV of their edge, and the model leaves that out.", "With so narrow a calculated gap, ε∞ and a light band's mass can be far off, and the polarons' values with them.", "The remaining notes are on the crystal's structure and ground state.", "In r²SCAN, a gap as narrow as this crystal's is often half the real one, or less."]}, "run_times": {"this_property": ["r²SCAN DFPT Γ-point phonons, permittivity and Born charges with their ground state (12 atoms, 147 k-points, 10×10×10 k-mesh for the density and further k-points of its own for the field's response): 1.7 min on 16 vCPUs (AMD EPYC).", "r²SCAN single point with band energies, 7 runs (12 atoms, 75 k-points): from 16 s (bands at 4 k-points) to 57 s (bands at 42 k-points) on 4 vCPUs (Intel Xeon), summing to 3.5 min.", "r²SCAN single point with band energies (12 atoms, 75 k-points, bands at 92 k-points): 27 s on 16 vCPUs (Intel Xeon).", "Together these used 48 vCPU-minutes."]}}